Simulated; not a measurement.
{"formula": "La4CoPt", "space_group": "C2/c", "property": "magnetic ground state among collinear orders", "method": {"name": "r²SCAN", "program": "dft", "known_error": "On metals of V to Ni other than oxides and halides in our tests, it told rightly whether a magnet has a net moment or is an antiferromagnet in 82 of 96, made strong magnets' net moments 14% too large on average, and gave moments to 13 of 22 that have no magnetic order. Its competing phases and elements may have used any of our builds. Put on one zero, their energies agreed within 0.13 meV per atom in nine of ten, but about one magnetic run in fifty ended in another state."}, "notes": ["The values leave out spin–orbit coupling.", "r²SCAN puts the magnetic metals Cr, Fe and Co too low in energy beside many of their compounds, so one that has been made can seem unstable, most of all where that element is among its competing phases."], "values": {"magnetic_order": "none", "kind_of_order_is_decided_in_this_method": true, "net_moment_μB_per_formula_unit": 0.0}, "structure": {"cell": {"a": 14.82, "b": 7.071, "c": 7.248, "beta": 109.53}, "sites": [["La", "8f", 0.1246, 0.0482, 0.0349], ["La", "8f", 0.1302, 0.4577, 0.644], ["Co", "4c", 0.25, 0.25, 0], ["Pt", "4e", 0, 0.264, 0.25]], "relaxed_in": "r²SCAN", "starting_structure": "a calculated one from the Alexandria database"}, "ground_state": {"method": "r²SCAN", "program": "dft", "energy_above_hull_meV_per_atom": 54}, "notes_on_the_results": {"notes": ["No lower state came from starting with parallel spins."]}}